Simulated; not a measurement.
{"formula": "Sr2B5O9(OH)", "space_group": "P2_1/c", "property": "band gap", "method": {"name": "HSE06, without phonons or spin–orbit coupling, but for the values that name the coupling", "program": "dft"}, "notes": ["Coordinates of k are in the reciprocal axes of the conventional cell."], "values": {"band_gap_eV": 6.6, "gap_type": "indirect, but nearly direct", "valence_top_at": "zone-boundary point k = (0.5, 0, 0)", "conduction_bottom_at": "Γ", "least_direct_gap_eV": 6.62, "least_direct_gap_at": "Γ", "band_gap_with_spin_orbit_eV": 6.6}, "structure": {"cell": {"a": 6.493, "b": 8.415, "c": 14.206, "beta": 94.39}, "sites": [["Sr", "4e", 0.0211, 0.1581, 0.1087], ["Sr", "4e", 0.4517, 0.5018, 0.2262], ["H", "4e", 0.0863, 0.5135, 0.0634], ["B", "4e", 0.0342, 0.659, 0.6849], ["B", "4e", 0.0732, 0.0548, 0.3202], ["B", "4e", 0.3061, 0.2242, 0.8931], ["B", "4e", 0.3138, 0.6844, 0.5658], ["B", "4e", 0.4595, 0.2042, 0.0623], ["O", "4e", 0.0601, 0.6822, 0.2211], ["O", "4e", 0.0629, 0.045, 0.6198], ["O", "4e", 0.1192, 0.6474, 0.5854], ["O", "4e", 0.1459, 0.5445, 0.7447], ["O", "4e", 0.1823, 0.113, 0.8344], ["O", "4e", 0.2538, 0.1119, 0.3758], ["O", "4e", 0.298, 0.1852, 0.9947], ["O", "4e", 0.3409, 0.7083, 0.4706], ["O", "4e", 0.4303, 0.2132, 0.1537], ["O", "4e", 0.473, 0.7005, 0.6326]], "relaxed_in": "r²SCAN", "starting_structure": "a measured one from the Crystallography Open Database"}, "ground_state": {"method": "r²SCAN", "program": "dft", "energy_above_hull_meV_per_atom": 0, "band_gap_eV": 5.42, "magnetic_order": "none"}, "notes_on_the_results": {"notes": ["Spin–orbit coupling doesn't change the gap in r²SCAN on this structure, and so is taken not to change HSE06's."], "on_the_method": {"known_error": "In our tests on 19 crystals other than halides to which it gave over 6 eV, HSE06 missed the measured gap, mostly an edge of absorption, by 0.65 eV on average, and was usually too narrow."}}, "run_times": {"this_property": ["HSE06 single point with band energies (72 atoms, 8 k-points, bands at 4 k-points): 22 s on 32 vCPUs (AMD EPYC).", "r²SCAN+SOC single point with band energies (72 atoms, 12 k-points, with a search for the band edges over many further k-points): 49 s on 16 vCPUs (AMD EPYC).", "Together these used 25 vCPU-minutes.", "Of these, the runs added for a study of the band edges with spin–orbit coupling (methods run: r²SCAN+SOC) used 13 vCPU-minutes.", "A calculation may also rest on runs that weren't added for it."]}}